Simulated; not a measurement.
{"material": "amorphous Al₃₈La₃₈Zr₂₄ oxide", "family": "optical oxide films and glasses", "design": {"base": "Al", "second": "Zr", "second_percent": 24, "third": "La", "third_percent": 38, "fourth": null, "fourth_percent": 0}, "nominal_atomic_percent": {"Al": 14.5, "La": 14.5, "O": 61.83, "Zr": 9.16}, "method": "One cell of this glass, which learned potentials quenched from the melt and DFT then relaxed. One cell's values scatter about the glass's. Springs kept the hot anions from pairing. So fast a quench leaves more disorder than a real glass has, and the composition may really crystallise or unmix. VASP then calculated the cells in r²SCAN+rVV10 at one k-point, without spin. A cell counts as relaxed if no force is over 0.15 eV/Å. A learned potential proposes how the ions follow a strain or a field, and directions in which it slides are pinned. That can leave one cell's modulus a fifth too high. The moduli are Voigt's averages, an upper bound. Neighbours are counted within 1.32 times the cation's usual distance to its three nearest anions, and their means are over the cations. The mean bond length averages each kind of bond's median. The formation energy is from the elements' crystals and molecules, whose runs had their own cutoff and k-meshes, with no correction. The electrons' responses are plain r²SCAN's. The spectrum is of independent electrons on a finer mesh, with the empty bands raised by HSE06's shift. Tauc's line is fitted where α is 30,000 to 200,000 per cm, and no gap is given where it ends well below the cells' lowest transitions. The index is at 633 nm, from ε∞ in a finite field, with that spectrum's dispersion.", "check_against_measurements": {"summary": "Against measurements on dense films and bulk glasses of oxides and oxynitrides, this method's mean error, and its root-mean-square error in a change, were: density 1% low and 5% (45 cases); Young's modulus 18% low and 21% (29 cases); index 1% high and 3% (34 cases); dielectric constant κ 3% low and 37% (76 cases); Tauc gap 13% low and 23% (31 cases, and 1 with no value). Over amorphous materials of all sorts, they were 1% high and 2% for 50 bond lengths, and 1% high and 13% for 53 coordination numbers. No formation energy or thermal conductivity was compared.", "properties": {"density": {"bar": "met", "least_change_taken_as_resolved": "12%"}, "Young's modulus": {"bar": "missed, with an error in a change of 21% (23% among films), against a bar of 11% and 64% for predicting no change", "least_change_taken_as_resolved": "26%"}, "refractive index": {"bar": "missed, with an error in a change of 4.1% among films, against a bar of 3.5% and 19% for predicting no change", "least_change_taken_as_resolved": "7%"}, "dielectric constant κ": {"bar": "missed, with an error in a change of 37% (45% among films), against a bar of 15% and 90% for predicting no change", "least_change_taken_as_resolved": "57%"}, "Tauc gap": {"bar": "missed, with an error in a change of 23%, against a bar of 9% and 39% for predicting no change", "least_change_taken_as_resolved": "26%"}, "mean bond length": {"bar": "missed, with an error in a change of 2.7% among films, against a bar of 2% and 22% for predicting no change", "least_change_taken_as_resolved": "4%"}, "mean coordination number": {"bar": "missed, with an error in a change of 13% (15% among films), against a bar of 10% and 69% for predicting no change", "least_change_taken_as_resolved": "17%"}}}, "known_limit": "In the comparison with measurements, five of nine films with much La or Zr had a calculated κ of 1.6 to 1.8 times the measured one, though two of LaLuO₃ had a third too little. So a rise in κ that comes from adding either may not be real.", "atoms_in_the_cell": {"Al": 15, "La": 15, "O": 63, "Zr": 9}, "density_g_per_cm3": 5.121, "youngs_modulus_gpa": 115.648, "mean_coordination": 5.872, "mean_bond_length_angstrom": 2.222, "formation_energy_ev_per_atom": -3.551, "bulk_modulus_gpa": 105.661, "shear_modulus_gpa": 43.886, "failures": [], "structure_from_the_learned_potential": {"cubic_cell_side_angstrom": 11.205, "positions_angstrom": {"Al": [[7.303, 0.651, 2.059], [0.121, 7.592, 6.022], [3.849, 8.654, 8.783], [0.71, 2.339, 8.452], [0.713, 2.476, 0.067], [3.355, 6.711, 0.234], [10.717, 3.916, 2.166], [10.336, 5.725, 4.497], [6.776, 9.872, 7.688], [0.791, 5.89, 0.09], [2.702, 3.43, 2.178], [1.63, 10.412, 10.138], [2.997, 8.641, 5.852], [7.626, 3.209, 0.645], [5.197, 3.097, 2.975]], "La": [[1.403, 9.145, 2.444], [9.12, 7.367, 1.521], [1.862, 5.45, 7.627], [3.531, 0.502, 0.824], [9.658, 4.645, 9.321], [9.896, 10.938, 0.264], [8.921, 9.881, 4.612], [7.545, 6.9, 5.474], [6.163, 6.118, 9.259], [7.058, 1.78, 8.999], [9.802, 8.312, 8.84], [3.652, 0.984, 7.757], [6.424, 9.243, 10.825], [2.506, 5.996, 3.917], [5.462, 9.093, 3.323]], "O": [[1.161, 1.449, 4.934], [2.187, 5.633, 10.191], [1.271, 3.961, 2.914], [7.712, 8.334, 3.368], [3.557, 10.37, 3.024], [11.202, 10.446, 4.17], [10.394, 5.638, 2.769], [8.823, 3.797, 1.779], [0.03, 3.583, 7.372], [7.851, 8.955, 6.668], [6.226, 5.736, 6.863], [4.658, 1.982, 9.968], [0.012, 9.887, 9.834], [10.855, 2.452, 9.828], [5.943, 0.09, 7.093], [4.142, 7.763, 10.258], [7.527, 10.606, 9.14], [4.367, 7.255, 1.822], [10.887, 2.057, 1.468], [5.666, 2.567, 7.242], [3.117, 10.246, 9.113], [5.606, 8.783, 8.459], [2.66, 10.445, 5.854], [4.574, 5.275, 11.2], [4.267, 7.923, 4.89], [7.911, 2.371, 5.264], [6.681, 10.776, 4.499], [8.602, 9.031, 11.057], [8.955, 4.833, 5.223], [4.363, 4.733, 8.441], [3.746, 2.058, 2.731], [0.001, 6.817, 7.662], [8.319, 6.449, 8.715], [7.546, 3.923, 10.261], [2.489, 2.996, 0.498], [6.213, 3.722, 1.604], [2.99, 7.916, 7.461], [1.508, 0.88, 10.73], [4.18, 1.545, 5.377], [8.659, 2.973, 7.835], [9.873, 7.399, 4.962], [10.876, 9.24, 6.699], [2.344, 9.769, 0.437], [1.827, 6.76, 1.261], [5.809, 3.672, 4.563], [1.193, 0.809, 7.784], [4.027, 4.53, 2.656], [10.536, 6.656, 10.691], [1.536, 0.575, 2.466], [6.52, 1.827, 3.128], [8.967, 0.316, 2.682], [0.632, 5.748, 5.359], [7.096, 5.655, 3.283], [1.55, 8.082, 4.99], [6.093, 10.681, 1.448], [2.303, 3.06, 8.709], [9.987, 0.839, 6.015], [0.133, 4.285, 0.444], [7.704, 1.454, 0.464], [10.091, 3.012, 3.873], [3.254, 4.876, 5.804], [6.895, 6.868, 0.442], [10.523, 9.234, 1.708]], "Zr": [[5.756, 5.808, 1.698], [6.212, 1.303, 5.37], [5.037, 4.276, 6.421], [10.971, 1.159, 3.337], [3.657, 3.751, 10.074], [7.919, 3.755, 3.666], [2.845, 0.655, 4.172], [0.513, 10.959, 6.198], [9.707, 2.834, 6.156]]}}, "structure_relaxed_by_dft": {"cubic_cell_side_angstrom": 11.187, "positions_angstrom": {"Al": [[7.295, 0.654, 2.055], [0.127, 7.567, 6.01], [3.85, 8.632, 8.766], [0.693, 2.327, 8.455], [0.701, 2.472, 0.068], [3.348, 6.698, 0.24], [10.685, 3.902, 2.157], [10.31, 5.714, 4.483], [6.765, 9.85, 7.666], [0.785, 5.882, 0.103], [2.692, 3.405, 2.186], [1.631, 10.402, 10.1], [3.005, 8.622, 5.838], [7.609, 3.214, 0.636], [5.191, 3.094, 2.969]], "La": [[1.415, 9.124, 2.445], [9.113, 7.374, 1.503], [1.861, 5.425, 7.614], [3.514, 0.504, 0.822], [9.639, 4.653, 9.294], [9.893, 10.957, 0.251], [8.934, 9.851, 4.582], [7.522, 6.886, 5.473], [6.151, 6.095, 9.241], [7.056, 1.772, 8.982], [9.787, 8.311, 8.81], [3.646, 0.997, 7.745], [6.419, 9.224, 10.809], [2.476, 5.971, 3.898], [5.467, 9.085, 3.303]], "O": [[1.163, 1.46, 4.936], [2.18, 5.629, 10.185], [1.253, 3.937, 2.91], [7.705, 8.334, 3.327], [3.543, 10.339, 3.033], [0.038, 10.428, 4.17], [10.388, 5.633, 2.756], [8.802, 3.797, 1.774], [0.027, 3.584, 7.382], [7.85, 8.946, 6.645], [6.203, 5.733, 6.845], [4.639, 1.959, 9.956], [0.013, 9.88, 9.799], [10.805, 2.425, 9.822], [5.919, 0.083, 7.085], [4.143, 7.738, 10.239], [7.533, 10.579, 9.11], [4.356, 7.248, 1.824], [10.857, 2.051, 1.468], [5.665, 2.556, 7.236], [3.131, 10.233, 9.096], [5.608, 8.751, 8.441], [2.659, 10.423, 5.855], [4.551, 5.26, 0.011], [4.289, 7.918, 4.884], [7.906, 2.361, 5.263], [6.671, 10.758, 4.483], [8.597, 9.037, 11.046], [8.942, 4.822, 5.221], [4.35, 4.704, 8.425], [3.752, 2.047, 2.731], [0.002, 6.8, 7.656], [8.301, 6.453, 8.693], [7.521, 3.933, 10.234], [2.474, 2.976, 0.507], [6.189, 3.714, 1.586], [2.977, 7.895, 7.45], [1.484, 0.874, 10.715], [4.172, 1.566, 5.374], [8.639, 2.975, 7.817], [9.856, 7.388, 4.948], [10.856, 9.212, 6.677], [2.338, 9.753, 0.422], [1.822, 6.746, 1.282], [5.811, 3.668, 4.556], [1.182, 0.796, 7.797], [4.013, 4.517, 2.66], [10.511, 6.645, 10.681], [1.544, 0.6, 2.458], [6.52, 1.833, 3.123], [8.957, 0.323, 2.678], [0.616, 5.74, 5.359], [7.081, 5.649, 3.289], [1.559, 8.057, 4.975], [6.077, 10.677, 1.427], [2.278, 3.061, 8.719], [9.981, 0.833, 5.991], [0.129, 4.271, 0.434], [7.707, 1.457, 0.459], [10.068, 3.015, 3.86], [3.239, 4.866, 5.782], [6.887, 6.86, 0.444], [10.511, 9.249, 1.73]], "Zr": [[5.748, 5.801, 1.704], [6.205, 1.303, 5.367], [5.019, 4.264, 6.412], [10.956, 1.161, 3.336], [3.649, 3.739, 10.075], [7.903, 3.746, 3.671], [2.843, 0.661, 4.169], [0.523, 10.934, 6.199], [9.699, 2.834, 6.145]]}}, "run_times": ["melt and quench on the learned potential PET-MAD-S 1.6 (with VASP's single points, to correct its pressure), 6 runs (97 to 102 atoms): 4,480 to 4,862 s each on 4 vCPUs (Intel Xeon).", "r²SCAN+rVV10 relaxation in VASP, 6 runs (97 to 102 atoms): 376 to 539 s each on 16 vCPUs (AMD EPYC, Intel Xeon).", "r²SCAN response to a field in VASP, 4 runs (97 to 102 atoms): 1,303 to 2,356 s each on 16 vCPUs (AMD EPYC, Intel Xeon).", "r²SCAN+rVV10 force constants in VASP, 4 runs (97 to 102 atoms): 737 to 1,252 s each on 16 vCPUs (AMD EPYC, Intel Xeon).", "r²SCAN+rVV10 elastic constants in VASP, 6 runs (97 to 102 atoms): 822 to 1,809 s each on 16 vCPUs (AMD EPYC, Intel Xeon).", "HSE06 levels in VASP, 4 runs (97 to 102 atoms): 196 to 491 s each on 16 vCPUs (AMD EPYC, Intel Xeon).", "r²SCAN optical spectrum in VASP, 4 runs (97 to 102 atoms): 574 to 1,417 s each on 16 vCPUs (AMD EPYC, Intel Xeon)."]}